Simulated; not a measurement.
{"formula": "CuGe3Se4", "space_group": "Pmn2_1", "property": "plasma frequency and Fermi velocity", "method": {"name": "r²SCAN", "program": "The DFT code and BoltzTraP2 26.3.1", "known_error": "In our tests on 28 metals, its plasma frequencies missed the measured ones by 13% in the median and were mostly too high, most of all in the magnets Fe and FeSn, at 1.7 and 2.6 times the measured."}, "notes": ["BoltzTraP2 interpolated the bands from 1771 irreducible k-points. The sums over the Fermi surface are at 300 K, without spin–orbit coupling. The plasma frequency is Drude's, unscreened. All electrons are taken to have one mean free path λ, which isn't calculated. Correlations that make electrons heavier are left out."], "caution": "Some of these results are doubtful; see the notes after them.", "values": {"plasma_frequency_eV": 3.47, "rms_fermi_velocity_1e5_m_per_s": 7.51, "resistivity_times_mean_free_path_1e-16_ohm_m2": 33.3, "lowest_plasma_frequency_eV": 0.64, "highest_plasma_frequency_eV": 5.95, "resistivity_times_mean_free_path_along_best_axis_1e-16_ohm_m2": 11.5, "resistivity_times_mean_free_path_along_worst_axis_1e-16_ohm_m2": 741}, "structure": {"cell": {"a": 10.267, "b": 6.008, "c": 5.955}, "sites": [["Cu", "2a", 0, 0.1753, 0], ["Ge", "2a", 0, 0.799, 0.455], ["Ge", "4b", 0.2504, 0.2998, 0.4666], ["Se", "2a", 0, 0.2318, 0.3969], ["Se", "2a", 0, 0.7893, 0.8929], ["Se", "4b", 0.2279, 0.2912, 0.8916]], "relaxed_in": "r²SCAN", "starting_structure": "a calculated one from the Alexandria database"}, "ground_state": {"method": "r²SCAN", "program": "dft", "energy_above_hull_meV_per_atom": 124, "magnetic_order": "none"}, "notes_on_the_results": {"notes": ["The plasma frequency is 5.95 eV along a, 0.64 along c and 0.64 along b, with a root mean square of 3.47. On their own k-mesh, these sums have 0.19 states per eV and atom at the Fermi level.", "The resistivity times λ is 11.5 × 10⁻¹⁶ Ω m² along a, 481 along b and 741 along c, with a harmonic mean of 33.3.", "Its free electrons move almost only along one direction. Such a metal often opens a gap by a Peierls distortion, which needs a larger cell or less symmetry than the relaxation allows."]}, "run_times": {"this_property": ["r²SCAN single point with band energies, 10 runs (16 atoms, 120 k-points): from 17 s (bands at 50 k-points) to 2.3 min (bands at 320 k-points) on 16 vCPUs, summing to 12 min.", "BoltzTraP2, band interpolation and Boltzmann transport, 5 runs (16 atoms, 4 bands): from 3 s (50 irreducible k-points) to 15 s (1,771 irreducible k-points) on 4 vCPUs (AMD EPYC), summing to 29 s.", "Together these used 3.3 vCPU-hours."]}}